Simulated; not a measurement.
{"formula": "TlLaI", "space_group": "P-3m1", "property": "refractive index and optical absorption", "method": {"name": "r²SCAN+rVV10 by independent particles, moved to HSE06's gap, without excitons, local fields, phonons or spin–orbit coupling", "program": "dft", "known_error": "In our tests on 54 crystals with direct gaps over 1.2 eV, it missed the refractive index measured below the gap by 3% on average, while Abbe numbers were about a quarter too high, and absorption near the edge was often only half the measured."}, "notes": ["Local fields would lower the index and the absorption most for light polarised perpendicular to its layers. In our tests on four layered semiconductors, that index less the one within the layers was 0.2 to 0.6 too high, so a large birefringence may be half the real one, and a small one many times too small or of the wrong sign. If p, d or f levels of Tl and I form a band edge, spin–orbit coupling mixes them, which can brighten a weak or forbidden transition, though not one that parity forbids, and can shrink the spread between polarisations. r²SCAN+rVV10 misplaces the f levels of La, so the transitions from or to them are unreliable.", "In our tests on five halides of Tl or Pb, HSE06's gap with the coupling was 0.4 to 1.0 eV narrower than the measured one.", "The remaining notes are on the crystal's structure and ground state.", "With spin–orbit coupling a gap in r²SCAN+rVV10 is usually too narrow, so it needn't be nearer the real one than the gap without."], "caution": "Some of these results are doubtful; see the notes after them.", "structure": {"cell": {"a": 4.709, "c": 11.516}, "sites": [["Tl", "2d", "1/3", "2/3", 0.0482], ["La", "2c", 0, 0, 0.1919], ["I", "2d", "1/3", "2/3", 0.6414]], "relaxed_in": "r²SCAN+rVV10", "starting_structure": "a calculated one from the Alexandria database"}, "values": {"refractive_index_at_long_wavelengths": 3.51, "electronic_permittivity": 12.3, "refractive_index_at_589_nm": 3.52, "refractive_index_at_589_nm_by_polarisation": {"across c": 3.53, "along c": 3.59}, "birefringence_at_long_wavelengths": 0.369, "birefringence_at_589_nm": 0.061, "abbe_number": null, "onset_of_direct_absorption_at_1_per_μm_eV": 1.28, "onset_above_band_gap_eV": 0.76, "onset_of_direct_absorption_at_10_per_μm_eV": 1.58, "direct_absorption_at_589_nm_per_μm": 61, "efficiency_of_an_ideal_solar_cell_0.5_μm_thick_by_direct_absorption_percent": 8.2}, "ground_state": {"method": "r²SCAN+rVV10", "program": "dft", "energy_above_hull_meV_per_atom": 0, "magnetic_order": "none"}, "notes_on_the_results": {"notes": ["Every transition is moved up by 0.28 eV, which makes the least direct gap 1.20 eV, as in HSE06. The band gap in HSE06 is 0.52 eV, and without phonons nothing is absorbed between the two.", "The transition across r²SCAN+rVV10's least direct gap, at A, is weak: its Kane energy 2|p|²/m is 0.18 eV, as a mean over polarisations (0.00 across c and 0.55 along c). The first transition at that point whose mean Kane energy is 1 eV or more lies 0.06 eV higher.", "Some polarisation reaches 1 per μm at 1.28 eV, and at 1.52 eV all of them do, a spread of 0.25 eV. By axis, it is first reached at 1.28 eV across c and 1.52 eV along c.", "Up to 8 eV, the mean ε₂, smoothed by 0.1 eV, has peaks of 20 at 2.0 eV and 7.2 at 5.4 eV.", "Light of 589 nm lies above the direct gap, so the index there is the real part of a complex one, which we haven't tested and which can change fast with the wavelength. The mean index doesn't rise from 656 nm to 486, where it is 4.40 and 3.01, so it has no Abbe number.", "Sunlight (AM1.5G) offers 66.2 mA/cm² above the band gap of 0.52 eV, of which a film 500 nm thick on a mirror, with no reflection at its front, absorbs 36.6 by direct transitions. With only the radiative loss of a perfect absorber with that gap, a film's efficiency would be 8.2%. With so indirect a gap a real film also absorbs with a phonon's help, as silicon does, and could be far more efficient.", "Spin–orbit coupling, which is left out, narrows the least direct gap by 0.43 eV, and may move the onsets by as much. A solar cell's efficiency could be far from this one.", "The onsets share the error of HSE06's gap. In our tests on 27 semiconductors to which it gave under 1 eV, HSE06 missed the measured gap by 0.2 eV on average.", "The remaining notes are on the crystal's structure and ground state.", "In r²SCAN+rVV10, a gap as narrow as this crystal's is often half the real one, or less."]}, "run_times": {"this_property": ["HSE06 single point (6 atoms, 72 k-points): 18 s on 16 vCPUs (Intel Xeon).", "r²SCAN+rVV10 single point with independent-particle optics (6 atoms, 144 k-points, 103 bands, k·p interpolation between the k-points): 54 s on 4 vCPUs (Intel Xeon).", "r²SCAN+rVV10 single point with independent-particle optics (6 atoms, 144 k-points, 1 k-point for the optics, 35 empty bands): 26 s on 4 vCPUs (Intel Xeon).", "Together these used 10 vCPU-minutes."]}}